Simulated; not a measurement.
{"formula": "SrCuAs", "space_group": "P6_3/mmc", "property": "point defect", "of": {"defect": "V on Cu's site"}, "method": {"name": "DD-RSH-CAM supercell at one k-point, with the atoms held where r²SCAN left them after a search in PBEsol, and corrected for its size", "program": "Our DFT code for the hybrid's energies, with VASP 6.6.1 for the search and the defect's orbitals, our DFT code for the band gap and the permittivities, our DFT code for the step to the valence-band top, and pydefect 0.10.1 for the correction", "known_error": "Only four levels of V to Ni in semiconductors were checked, which were 0.5 eV from measured ones on average and up to 1.2. Any check of this hybrid's levels against measurement, here or in the notes, used r²SCAN's step from the supercell's highest filled level to the valence-band top. None was repeated with the hybrid's own step, which is used here. That step is calculated in our DFT code. Those checks against measurement, and any on this hybrid's levels in the notes, took its energies from VASP, and weren't repeated with our DFT code's, which are used here."}, "notes": ["Charges from +4 to 0 were calculated, in a supercell of 48 atoms whose images lie 11.2 Å apart. There, at one mean-value k-point, away from Γ, VASP relaxed 28 defect structures with PBEsol, and then, with r²SCAN, the best at each charge that the defect held. A relaxation stops, often at its first step in the second functional, once it is predicted to gain under 4 meV more in the first or 8 meV in the second, and that gain is counted. One that runs out of steps may have up to 50 meV left. The size correction (after Kumagai and Oba) uses a static permittivity of 16.5 to 19.2 by axis.", "Only the nearest neighbours are listed, so longer bonds may be left out."], "caution": "Some of these results are doubtful; see the notes after them.", "values": {"host_band_gap_eV": 0.64, "stable_charges": [0], "further_charges_may_be_stable": true, "transition_levels": []}, "structure": {"cell": {"a": 4.248, "c": 8.566}, "sites": [["Sr", "2a", 0, 0, 0], ["Cu", "2c", "1/3", "2/3", 0.25], ["As", "2d", "1/3", "2/3", 0.75]], "relaxed_in": "r²SCAN", "starting_structure": "a calculated one from the Materials Project"}, "ground_state": {"method": "r²SCAN", "program": "our DFT code", "energy_above_hull_meV_per_atom": 0, "magnetic_order": "none"}, "notes_on_the_results": {"notes": ["VASP then ran DD-RSH-CAM on three of the defect's structures and on the perfect cell, with the atoms held. Those are the states that were stable in r²SCAN or might become so, with any other spin that lay lowest in PBEsol but that neither of the two could hold, and the hybrid hasn't tested any other charge. The valence-band top is the perfect cell's highest level, moved by DD-RSH-CAM's own step from its k-point to the true top, and the gap of 0.6 eV is DD-RSH-CAM's by our DFT code. The step from the perfect cell's highest filled level to the valence-band top is 0.55 eV, by two DD-RSH-CAM runs in our DFT code on r²SCAN's structures: the perfect supercell at its one k-point, and the crystal's own cell on a k-mesh. Having only one k-point shifts that level, usually downwards through the exact exchange, and counting the step from it cancels that error. DD-RSH-CAM's share of exact exchange falls from 100% at short range to 8% at long range, which is the inverse of the crystal's electronic permittivity, and is half way between at 0.4 Å. In our tests DD-RSH-CAM gives Cu₂O its measured gap, but makes those of CuCl, CuBr and CuI 0.5 to 0.8 eV too wide. Our DFT code then ran each of VASP's DD-RSH-CAM supercells again, with its own PAW files, starting from VASP's spins, and sought no other spin. The hybrid's energies and forces, the potentials for its size corrections and the perfect cell's levels are all our DFT code's. VASP's runs give only the shapes and heights of the defect's orbitals, which decide whether a state counts, and the atoms' shares of the spin.", "The defect is neutral at every Fermi level, with no level found in the gap. No positive state was found to be stable in the gap (though the crossing (+1/0) lies only 0.06 eV inside the valence band). No negative state was found to be stable in the gap.", "Counting from the valence-band top, the study from r²SCAN's energies, in HSE06's gap of 0.5 eV, has no level in the gap.", "At a charge of 0, with four unpaired electrons and 92% of the atoms' spin on one V, it has 3 As at 2.53 to 2.57 Å, where Cu had 3 As at 2.45 Å.", "In DD-RSH-CAM some of the charge is in a band at a charge of +4, so that state is left out.", "Where V has a partly filled d or f shell, its levels are less sure, since its structures and spins come from semilocal functionals, and a hybrid too can misplace such a shell. No run was made at a negative charge, since the search stops where PBEsol shows no level of the defect's own for more electrons, so such a state isn't ruled out.", "The remaining notes are on the crystal's structure and ground state.", "In r²SCAN, a gap as narrow as this crystal's is often half the real one, or less."]}, "run_times": {"this_property": ["Our DFT code, r²SCAN DFPT permittivity and Born charges with their ground state (6 atoms, 405 k-points, further k-points of its own for the field's response): 56 s on 16 vCPUs (AMD EPYC).", "Our DFT code, RPA@r²SCAN dielectric matrix at one q-point with its ground state (6 atoms, 4 k-points, 1,201 empty bands, 150 eV screening cutoff): 12 s on 16 vCPUs (AMD EPYC).", "Our DFT code, DD-RSH-CAM single point (6 atoms, 196 k-points): 50 s on 16 vCPUs (AMD EPYC).", "Our DFT code, DD-RSH-CAM's screened stand-in single point with band energies, 2 runs (6 atoms, 196 k-points): 49 s (bands at 1 k-point) and 66 s (bands at 3 k-points) on 16 vCPUs (AMD EPYC).", "Our DFT code, r²SCAN single point (6 atoms, 81 k-points): 6 s on 4 vCPUs (AMD EPYC).", "Our DFT code, HSE06 single point with band energies, 2 runs (6 atoms, 196 k-points): 44 s (bands at 3 k-points) and 57 s (bands at 1 k-point) on 16 vCPUs (AMD EPYC).", "Our DFT code, r²SCAN single point with band energies (6 atoms, 196 k-points, bands at 4 k-points): 8 s on 4 vCPUs (AMD EPYC).", "Our DFT code, r²SCAN DFPT Γ-point phonons, permittivity and Born charges with their ground state (6 atoms, 405 k-points, further k-points of its own for the field's response): 66 s on 16 vCPUs (AMD EPYC).", "pydefect, finite-size charge corrections, 30 runs: 1 to 4 s each on 4 vCPUs, summing to 65 s.", "Our DFT code, DD-RSH-CAM single point of the perfect supercell for the step to the valence-band top (48 atoms, 1 k-point): 48 s on 16 vCPUs (Intel Xeon).", "Our DFT code, DD-RSH-CAM single point with band edges for the step to the valence-band top (6 atoms, 147 k-points): 34 s on 16 vCPUs (Intel Xeon).", "Our DFT code, DD-RSH-CAM single point of a supercell, 4 runs (48 atoms, 1 k-point): from 5.4 min to 23 min (spin-polarised) on 4 vCPUs (Intel Xeon), summing to 66 min.", "Its runs, timed or not, include those on the perfect crystal, and the semilocal search for the defect's structures."]}}